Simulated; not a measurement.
{"formula": "Cs2NiAuBr6", "space_group": "I4/mmm", "property": "refractive index and optical absorption", "method": {"name": "r²SCAN+U+rVV10 by independent particles, moved to HSE06's gap, without excitons, local fields, phonons or spin–orbit coupling", "program": "dft", "known_error": "We have no test on magnets, and in our tests on 54 other crystals with direct gaps over 1.2 eV, it missed the refractive index measured below the gap by 3% on average."}, "notes": ["HSE06 can hold up moments and open a false gap in a compound that is really a metal, as many with one d electron or a mixed valence are.", "The onsets share the error of HSE06's gap. In our tests on 44 magnetic insulators of 3d metals, HSE06 missed the measured gap, mostly an edge of absorption, by 0.7 eV on average, and was usually too wide.", "The remaining notes are on the crystal's structure and ground state.", "In our tests on five chlorides and bromides, the gap in r²SCAN with a U was up to 1.5 eV too narrow.", "r²SCAN+U+rVV10 can choose the wrong magnetic order, or give one to a crystal that really has none."], "caution": "Some of these results are doubtful; see the notes after them.", "structure": {"cell": {"a": 7.408, "c": 11.156}, "sites": [["Cs", "4d", 0, 0.5, 0.25], ["Ni", "2a", 0, 0, 0], ["Au", "2b", 0, 0, 0.5], ["Br", "4e", 0, 0, 0.2152], ["Br", "8h", 0.2547, 0.2547, 0]], "relaxed_in": "r²SCAN+U+rVV10 (U = 2.4 eV on Ni)", "starting_structure": "a calculated one from the Open Quantum Materials Database"}, "values": {"refractive_index_at_long_wavelengths": 2.44, "electronic_permittivity": 5.95, "refractive_index_at_589_nm": 3.41, "refractive_index_at_589_nm_by_polarisation": {"across c": 3.77, "along c": 2.58}, "birefringence_at_long_wavelengths": 0.489, "birefringence_at_589_nm": 1.194, "abbe_number": null, "onset_of_direct_absorption_at_1_per_μm_eV": 1.65, "onset_above_band_gap_eV": 0.65, "onset_of_direct_absorption_at_10_per_μm_eV": 1.83, "direct_absorption_at_589_nm_per_μm": 28, "efficiency_of_an_ideal_solar_cell_0.5_μm_thick_by_direct_absorption_percent": 18.1}, "ground_state": {"method": "r²SCAN+U+rVV10", "program": "dft", "energy_above_hull_meV_per_atom": 78, "magnetic_order": "antiferromagnetic"}, "notes_on_the_results": {"notes": ["Every transition is moved up by 0.57 eV, which makes the least direct gap 1.03 eV, as in HSE06. The band gap in HSE06 is 1.00 eV, and without phonons nothing is absorbed between the two.", "The transition across r²SCAN+U+rVV10's least direct gap is forbidden or nearly so: its Kane energy 2|p|²/m is under 0.01 eV. The first transition at that point whose mean Kane energy is 1 eV or more lies 0.67 eV higher.", "Direct absorption that is under 1 per μm, but can still matter in a thick piece, begins at the least direct gap of 1.03 eV.", "The polarisations' onsets lie close together: their spread, from where one reaches 1 per μm to where all do, is 0.04 eV.", "Up to 8 eV, the mean ε₂, smoothed by 0.1 eV, has peaks of 9.4 at 2.2 eV, 1.8 at 4.3 eV and 1.8 at 5.4 eV.", "Light of 589 nm lies above the direct gap, so the index there is the real part of a complex one, which we haven't tested and which can change fast with the wavelength. The mean index doesn't rise from 656 nm to 486, where it is 3.22 and 1.91, so it has no Abbe number.", "Sunlight (AM1.5G) offers 48.3 mA/cm² above the band gap of 1.00 eV, of which a film 500 nm thick on a mirror, with no reflection at its front, absorbs 28.4. With only the radiative loss of a perfect absorber with that gap, a film's efficiency would be 18.1%. That is as uncertain as the absorption near the edge.", "The shift exceeds the gap that it corrects, so the strength of the absorption near the edge is uncertain. Where that absorption is strong, the index is uncertain too, even at long wavelengths. In a magnet one shift for all transitions is crude, and those within an ion's own shell, which colour many such crystals, are missing. If p, d or f levels of Au form a band edge, spin–orbit coupling mixes them, which can brighten a weak or forbidden transition, though not one that parity forbids."]}, "run_times": {"this_property": ["HSE06 single point with band energies (20 atoms, 18 k-points, bands at 6 k-points, spin-polarised): 72 s on 16 vCPUs (Intel Xeon).", "HSE06 single point with band energies (20 atoms, 18 k-points, bands at 6 k-points, spin-polarised): 40 s on 32 vCPUs (Intel Xeon).", "PBEsol+U single point, 2 runs (20 atoms, 4 k-points, spin-polarised): 8 to 18 s each on 4 vCPUs (Intel Xeon).", "PBEsol+U search for the lowest filling of the orbitals (20 atoms, 4 k-points, spin-polarised, light settings): 26 s on 4 vCPUs (Intel Xeon).", "r²SCAN+U+rVV10 single point with independent-particle optics (20 atoms, 64 k-points, 214 bands, k·p interpolation between the k-points, spin-polarised): 1.9 min on 16 vCPUs (Intel Xeon).", "r²SCAN+U+rVV10 single point with independent-particle optics (20 atoms, 64 k-points, 1 k-point for the optics, 37 empty bands, spin-polarised): 72 s on 16 vCPUs (Intel Xeon).", "Together these used 94 vCPU-minutes."]}}